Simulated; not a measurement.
{"formula": "RbLaW2O8", "space_group": "C2/m", "property": "point defect", "of": {"defect": "V on W's site", "site": ["W", "4i", 0.3024, 0, 0.0672]}, "method": {"name": "r²SCAN supercell at one k-point, searched from several starting structures in PBEsol, relaxed in VASP, given its energies by single points in our DFT code, corrected for its size, and set against HSE06's band edges", "program": "VASP 6.6.1 for the supercells' structures, with our DFT code for their energies, our DFT code for the band edges and the permittivity, and pydefect 0.10.1 for the correction", "known_error": "Twenty-nine levels of Ti to Cu, nearly all in tetrahedral semiconductors, were 0.2 eV from measured ones on average, but both in gaps of over 3.5 eV were 0.8 too high; formation energies were 0.5 eV off for Schottky and Frenkel pairs, nearly all in halides, and a like calculation of neutral oxygen vacancies was 0.8 eV off. All those tests but the oxygen vacancies' had VASP's energies for the supercells, and not our DFT code's. The cells weren't relaxed again in our DFT code, which would usually change the energies only slightly. A capture's relaxation and emission peak are more sensitive to that."}, "notes": ["Where V has a partly filled d or f shell, its levels are less sure, since r²SCAN misplaces such a shell.", "The remaining notes are on the crystal's structure and ground state.", "In a wide-gap oxide of Ti, V, Nb, Ta, Mo or W, the gap in r²SCAN is typically 0 to 15% below the measured edge of absorption, by our tests."], "caution": "Some of these results are doubtful; see the notes after them.", "structure": {"cell": {"a": 10.39, "b": 10.941, "c": 7.682, "beta": 126.03}, "sites": [["Rb", "4i", 0.1853, 0, 0.5322], ["La", "4g", 0, 0.1973, 0], ["W", "4h", 0, 0.3369, 0.5], ["W", "4i", 0.3024, 0, 0.0672], ["O", "4i", 0.0836, 0, 0.9084], ["O", "4i", 0.4859, 0, 0.6547], ["O", "8j", 0.0438, 0.2389, 0.3571], ["O", "8j", 0.1667, 0.3745, 0.0519], ["O", "8j", 0.2154, 0.3743, 0.7307]], "relaxed_in": "r²SCAN", "starting_structure": "a measured one from the Crystallography Open Database"}, "values": {"host_band_gap_eV": 5.2, "stable_charges": [2, 1, -1, -2], "transition_levels": [{"charges": "+2/+1", "above_valence_band_eV": 1.3, "below_conduction_band_eV": 3.89}, {"charges": "+1/-1", "above_valence_band_eV": 1.49, "below_conduction_band_eV": 3.7}, {"charges": "-1/-2", "above_valence_band_eV": 4.59, "below_conduction_band_eV": 0.6}], "formation_energy_with_fermi_level_at_valence_band_top_eV": {"+2": -0.86, "+1": 0.44, "0": 2.27, "-1": 3.43, "-2": 8.03}, "formation_energy_with_fermi_level_in_mid_gap_eV": 0.83, "growth_for_these_energies": {"favours_the_defect": "most", "chemical_potentials_from_elements_at_0_K_eV": {"V": -6.36, "W": -6.12}, "in_equilibrium_with": ["O₂ gas at 1000 K and 1 bar", "solid Rb₂W₂O₇ from the Materials Project", "solid LaVO₄ from the Materials Project"]}, "unpaired_electrons": {"+2": 1, "+1": 0, "-1": 0, "-2": 1}, "capture_of_a_carrier": {"charge_before": 0, "captures": "electron", "zero_phonon_line_eV": 4.04, "relaxation_energy_eV": 0.91, "mean_phonon_energy_meV": 61, "huang_rhys_factor": 14.9, "classical_barrier_to_nonradiative_capture_eV": 2.69, "emission_peak_if_radiative_eV": 3.13, "emission_width_at_300_K_eV": 0.61}}, "ground_state": {"method": "r²SCAN", "program": "our DFT code", "energy_above_hull_meV_per_atom": 0, "magnetic_order": "none"}, "notes_on_the_results": {"notes": ["Charges from +3 to −2 were calculated, in a supercell of 96 atoms whose images lie 10.9 Å apart. There, at one mean-value k-point, away from Γ, VASP relaxed 26 defect structures with PBEsol, and then, with r²SCAN, the best at each charge that the defect held. A relaxation stops, often at its first step in the second functional, once it is predicted to gain under 4 meV more in the first or 8 meV in the second, and that gain is counted. One that runs out of steps may have up to 50 meV left. The size correction (after Kumagai and Oba) uses a static permittivity of 12.3 to 14.2 by axis. Of two sites it is on the one that is lowest at a charge of −1, by 0.15 eV in PBEsol. Its other charges were started only there, and on another site its levels may differ.", "Aligned by the mean electrostatic potential, HSE06's valence-band top lies 0.72 eV below r²SCAN's, and its conduction-band bottom 0.46 eV above r²SCAN's, whose gap is 4.01 eV with the supercell's settings. These values leave out spin–orbit coupling, which narrows the ground state's gap by 0.08 eV. Unless it is said below, a deep level stays put while those edges move, so its depth changes by that edge's shift.", "The formation energies and levels are from single points in our DFT code with r²SCAN, at the same k-point, on the structures that VASP relaxed: the perfect cell's and the defect's at charges of +3, +2, +1, 0, −1 and −2. The elements' energies are our DFT code's too, as the chemical potentials are. The structures, the spins, the orbitals that decide which states count and the relaxation that follows a capture are VASP's. So are r²SCAN's own gap and band edges above, and the energy by which the perfect crystal traps a carrier, which therefore compares only roughly with the energies here.", "The level (+1/−1) takes more than one electron at once (negative U), and there the charge 0 lies 0.33 eV higher.", "At a charge of −1, it has 6 O at 1.70 to 2.23 Å, where W had 6 O at 1.78 to 2.16 Å. At a charge of −2, with one unpaired electron and 86% of the atoms' spin on one V, it has 6 O at 1.73 to 2.29 Å, where W had 6 O at 1.78 to 2.16 Å. At a charge of +1, it has 6 O at 1.69 to 2.09 Å, where W had 6 O at 1.78 to 2.16 Å, and lies 0.5 Å off the site, and 2 O atoms have moved 0.6 to 0.7 Å off their sites, and two O have formed a bond of 1.48 Å. At a charge of +2, with one unpaired electron and 90% of the atoms' spin on two O, it has 4 O at 1.67 to 2.00 Å, where W had 6 O at 1.78 to 2.16 Å (of which 2 O are now 2.05 Å away), and lies 0.7 Å off the site, and 2 O atoms have moved 0.7 to 0.8 Å off their sites, and two O have formed a bond of 1.34 Å.", "At a charge of 0 the defect can capture an electron from the conduction-band bottom, which frees 4.04 eV. The atoms then move, by 2.7 amu^½ Å in mass-weighted distance, and give 0.91 eV to phonons, so the emission peaks at 3.13 eV. Of that relaxation, 0.32 eV is the correction for the cell's size, mostly for the ions' polarisation beyond it. The motion and its forces are only those within the cell. By the forces that set off that motion, the phonons' mean energy is 61 meV, and so the Huang–Rhys factor is 15. That makes the band 0.55 eV wide at half its height in the cold, and 0.61 eV at 300 K. The two states' parabolas cross 2.7 eV up, which is the classical barrier to capture without light. Any error in HSE06's gap passes into these energies. This capture is at the level (0/−1), 1.16 eV above the valence-band top and 4.04 eV below the conduction-band bottom. That isn't among the levels above, since the state at a charge of 0 misses being stable by 0.33 eV where it comes nearest. In that state, with one unpaired electron and 46% of the atoms' spin on one O, it has 6 O at 1.69 to 2.25 Å, where W had 6 O at 1.78 to 2.16 Å. Stiff modes rule the phonons' mean energy, so the Huang–Rhys factor is a lower bound. This isn't the light of a transition within V's own d or f shells, which wasn't calculated. The electron is taken from its band's edge, though by this method it first traps itself in this crystal, by 0.73 eV, which would lower the zero-phonon line by as much. In our tests in GaN, this method's emission peaks were 0.15 to 0.9 eV too low.", "These numbers aren't settled, and are only for information. With the Fermi level at the valence-band top, the formation energy came out at 0.76 eV at a charge of +3.", "O₂ is taken as no richer than at 1000 K and 1 bar, and all else is at 0 K. With the Fermi level less than 0.43 eV above the valence-band top, or less than 1.77 eV below the conduction-band bottom, its energy is below zero, so it would form until it had pushed the Fermi level back.", "By this method, the last electron at a charge of −2 is bound hardly more deeply, if at all, than one that traps itself in the perfect crystal, which gains 0.73 eV with its self-interaction avoided. So it may belong or pass to the host, and that charge may not be stable. This V has no valence electron left to give once the defect's charge is −1, so at +1 the further holes are on the host's atoms. Only the nearest neighbours are listed, so longer bonds may be left out. In such a compound of W, HSE06's gap may be too wide as well as too narrow, and the levels' depths err with it. The edges' error also passes into the formation energies of charged states, and of those with a shallow or localised carrier.", "Another form of this crystal is 2 meV per atom lower, so this one may be unstable to a distortion that this supercell can't hold."]}, "run_times": {"this_property": ["Our DFT code, r²SCAN single point (24 atoms, 3×3×3 k-mesh): 12 s on 4 vCPUs (Intel Xeon 6975P-C).", "Our DFT code, HSE06 single point with band energies (24 atoms, 16 k-points, bands at 4 k-points): 57 s on 16 vCPUs (AMD EPYC).", "Our DFT code, r²SCAN single point with band energies (24 atoms, 60 k-points, bands at 4 k-points): 9 s on 16 vCPUs (Intel Xeon).", "Our DFT code, r²SCAN DFPT Γ-point phonons, permittivity and Born charges with their ground state (24 atoms, 3×3×3 k-mesh, further k-points of its own for the field's response): 6 s on one H100 GPU.", "pydefect, finite-size charge corrections, 30 runs: 2 to 4 s each on 4 vCPUs, summing to 74 s.", "Our DFT code, r²SCAN single point, 7 runs (96 atoms, 1 k-point): from 69 s to 6.3 min (spin-polarised, charged cell) on 4 vCPUs (Intel Xeon), summing to 22 min.", "Its runs, timed or not, include those on the perfect crystal, and any on an element, but not those behind its hull of competing phases."]}}